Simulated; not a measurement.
{"formula": "Sc2Cu2Ga3", "space_group": "Cmcm", "property": "optical response and colour of a metal", "method": {"name": "r²SCAN", "program": "dft", "known_error": "In our tests on 21 metals, its reflectance near 633 nm missed the measured one by 4 percentage points in the median, but by 19 to 28 in copper, TiN and AuAl₂, and in an earlier test by 38 in VN."}, "notes": ["The spectrum is that of independent particles, without local fields or spin–orbit coupling. The free electrons' damping isn't calculated, but taken as 0.1 eV. The transitions between bands are smeared by 0.1 eV, and their lifetimes, which would smooth peaks and dips, are left out.", "A reflectance is a flat surface's at normal incidence, and the colour is that of its mirror reflection in daylight. They and ε are means over polarisations. The film is free-standing and has that mean ε, and the sunlight is AM1.5G. The sphere is far smaller than the wavelength, and a value for a range is a mean over photon energy. The dip is the lowest clear local minimum from 390 to 750 nm, and its place is only rough.", "r²SCAN puts the filled d bands of Cu too high, so any transitions from them begin too low, in a true metal by some tenths of an eV.", "The lowest plasmon is taken as the first energy at which ε₁ rises through zero with an ε₂ under 2, or under 5 if that zero is sharp. The strongest peak of energy loss can lie far higher. Over 8 eV ε₁ often grazes zero, so the plasmon can be many eV wide, and another zero could have counted. Its energy hasn't been tested against measurement."], "structure": {"cell": {"a": 4, "b": 17.308, "c": 6.733}, "sites": [["Sc", "4c", 0, 0.0493, 0.25], ["Sc", "4c", 0, 0.8424, 0.25], ["Cu", "8f", 0, 0.3053, 0.5583], ["Ga", "4c", 0, 0.2238, 0.25], ["Ga", "8f", 0, 0.4357, 0.0673]], "relaxed_in": "r²SCAN", "starting_structure": "a calculated one from the Alexandria database"}, "values": {"unscreened_plasma_energy_of_free_electrons_eV": 3.28, "least_unscreened_plasma_energy_over_polarisations_eV": 2.85, "polarisation_of_plasmon_and_onset": "along a", "lowest_plasmon_eV": 14.31, "interband_onset_eV": null, "reflectance_percent": {"450 nm": 43, "550 nm": 56, "633 nm": 55, "650 nm": 54}, "permittivity_at_633_nm": {"ε1": -0.59, "ε2": 21}, "dip_in_reflectance": {"wavelength_nm": 400, "reflectance_percent": 38}, "interband_ε2": {"0.5 eV": 73, "0.75 eV": 50, "1 eV": 29, "1.25 eV": 20, "1.5 eV": 21, "2 eV": 21, "3 eV": 9.6, "5 eV": 11}, "plasmonic_quality_−ε1/ε2_at_633_nm": 0.03, "colour_CIELAB": {"L*": 79, "a*": -3, "b*": 11, "C*": 12}, "sunlight_absorbed_by_an_opaque_piece_percent": 43, "daylight_through_a_10_nm_film_percent": 27, "width_of_hyperbolic_range_eV": 0.0, "absorption_of_a_small_sphere_in_water_um2_per_um3": {"400 to 700 nm": 20, "700 to 1350 nm": 6.3}, "mean_interband_ε2_from_800_to_2500_nm": 36}, "ground_state": {"method": "r²SCAN", "program": "dft", "energy_above_hull_meV_per_atom": 56, "magnetic_order": "none"}, "notes_on_the_results": {"notes": ["The free electrons' plasma energy is 3.28 eV (3.8 along a, 3.1 along b and 2.8 along c). The plasmon is given for light polarised along a, where the crystal conducts best. That polarisation's ε₁ first rises through zero at 1.38 eV, but with an ε₂ of 17 that is too damped to count as a plasmon. The lowest zero that is sharp, or has little loss, is the plasmon at 14.31 eV.", "Up to 8 eV, the mean ε₂ of the transitions between bands has a local peak of 13 at 4.3 eV. For light polarised along a, the ε₂ of the transitions between bands is already over 1 at 0.3 eV, the lowest energy that is looked at, so no onset is given. A clear window, in which it stays under 1 just above the plasmon, is looked for only where the plasmon lies under 5 eV.", "At 633 nm, depending on the polarisation, it reflects 52% along a, 58% along b and 54% along c, a contrast of 7 points by the unrounded values.", "The absorption of a small sphere of it in water has no strong, clear peak between 0.5 and 5 eV, but rises to 50 μm² per μm³ by 5 eV. The sphere's plasmon needs ε₁ near −3.5 and a small ε₂.", "From 1.22 eV to 1.93 eV, ε₁ is negative for one polarisation and positive for another, and that is the widest of several such stretches. But to count as hyperbolic it has to be larger in size than ε₂ in both, and no such range is 0.05 eV wide. Within that stretch it comes nearest at 1.40 eV, where ε is 0.65 + 17i along a, 3.9 + 26i along b and −4.4 + 19i along c."]}, "run_times": {"this_property": ["r²SCAN single point with independent-particle optics (14 atoms, 288 k-points, 191 bands, k·p interpolation between the k-points): 5.8 min on 4 vCPUs (Intel Xeon)."]}}